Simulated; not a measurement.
{"formula": "SrTa2O6", "space_group": "Pnma", "property": "relaxed structure and ground state", "method": {"name": "PBE", "program": "VASP 6.6.1", "in_general": "The crystal is relaxed with density functional theory in VASP, a plane-wave PAW code, using PBE, a GGA functional, with spin. DFT starts from a learned potential's guess (PET-MAD or PET-OMat) where that lies near the starting structure, and from the starting structure too where the guess goes far. A few collinear magnetic orders are tried wherever a moment survives, and the relaxation keeps the starting symmetry unless such an order lowers it. All this is at 0 K, for perfectly ordered crystals, without zero-point energy, spin–orbit coupling, a Hubbard U or long-range dispersion forces. VASP gives the energies, forces and stresses, and our own optimiser moves the atoms and the cell, with the stress corrected for the finite cutoff."}, "structure": {"cell": {"a": 11.162, "b": 7.701, "c": 5.668}, "sites": [["Sr", "4c", 0.04, 0.25, 0.0383], ["Ta", "8d", 0.1422, 0.5044, 0.5342], ["O", "4c", 0.1454, 0.25, 0.47], ["O", "4c", 0.3704, 0.25, 0.1364], ["O", "8d", 0.0238, 0.5332, 0.281], ["O", "8d", 0.2147, 0.0482, 0.8565]], "relaxed_in": "PBE", "starting_structure": "a measured one from the Crystallography Open Database", "before_relaxation": {"space_group": "Pnma", "cell": {"a": 11.013, "b": 7.632, "c": 5.621}, "sites": [["Sr", "4c", 0.0387, 0.25, 0.0377], ["Ta", "8d", 0.1426, 0.5042, 0.5362], ["O", "4c", 0.143, 0.25, 0.469], ["O", "4c", 0.371, 0.25, 0.141], ["O", "8d", 0.025, 0.533, 0.28], ["O", "8d", 0.215, 0.049, 0.859]]}}, "values": {"volume_Å3_per_atom": 13.53, "density_g_per_cm3": 7.44, "formation_energy_eV_per_atom": -3.02, "band_gap_eV": 3.29, "least_direct_gap_eV": 3.29, "magnetic_order": "none"}, "measured": ["Measured at an unlisted temperature: a = 11.013 Å, b = 7.632 Å and c = 5.621 Å (Zhurnal Neorganicheskoi Khimii 38, 1071, 1993; COD 1534928). The relaxed volume is 3.1% larger. In the measured cell, the relaxed fractional coordinates put every atom within 0.03 Å of its measured place."], "notes_on_the_results": {"notes": ["Relaxed SrTa₂O₆: space group Pnma, 36 atoms in the primitive cell, 13.53 Å³ per atom, 7.44 g/cm³", "Neighbours: Sr has 8 O at 2.56 to 2.71 Å [1 more O at 3.43 Å]. Ta has 6 O at 1.92 to 2.15 Å [TaO₆ octahedron, uneven bonds, angles 78 to 100°]. O1 has 2 Ta at 1.99 Å (159° apart) and 1 Sr at 2.71 Å. O2 has 2 Ta at 1.98 Å (145° apart) and 1 Sr at 2.64 Å. O3 has 2 Ta at 1.96 and 2.15 Å (102° apart) and 2 Sr at 2.56 and 2.59 Å. O4 has 2 Ta at 1.92 and 2.04 Å (140° apart) and 1 Sr at 2.70 Å. The shortest Ta–Ta distance is 3.20 Å, Sr–Ta 3.61 Å and Sr–Sr 3.98 Å.", "Formation energy: −3.020 eV per atom, from fcc Sr (space group Fm-3m), bcc Ta (space group Im-3m) and O₂ molecules.", "Magnetism: no moments survive from a start with parallel spins.", "Band gap (PBE): 3.29 eV, direct, at Γ."]}, "run_times": {"this_calculation": ["The learned potential PET-MAD, first guess at the structure, which DFT may not use (36 atoms): 10 s on 4 vCPUs (AMD EPYC).", "VASP, PBE single point, 2 runs (36 atoms): 6.8 min (48 k-points) and 7.4 min (12 k-points, spin-polarised, light settings) on 32 vCPUs (AMD EPYC).", "The learned potential PET-OMat, finite-difference Hessian to precondition DFT's relaxation (36 atoms): 12 s on 4 vCPUs (Intel Xeon).", "VASP, PBE relaxation (36 atoms, 12 k-points, 3 steps): 19 min on 32 vCPUs (AMD EPYC).", "VASP, PBE single point with band energies (36 atoms, 16 k-points, bands at 62 k-points): 21 min on 32 vCPUs (AMD EPYC).", "Together these used 29 vCPU-hours."]}}